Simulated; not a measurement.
{"formula": "RbC8", "space_group": "Fddd", "property": "sound speeds, the Debye temperature, and rough estimates of the thermal conductivity", "method": {"name": "Christoffel's equation for sound, starting from the crystal as relaxed in r²SCAN+rVV10", "program": "dft", "run_in": "r²SCAN+rVV10", "by_quantity": ["Debye temperature, longitudinal speed of sound, transverse speed of sound: r²SCAN+rVV10, from the elastic constants"], "in_general": "The elastic constants, from strained cells in the ground state's own method, give the speeds and the Debye temperature. Cahill's model gives the conductivity of a glass, and Slack's formula a rough one for the crystal, with no scattering calculated and the anharmonicity guessed from Poisson's ratio. In our test on 51 measured crystals, with r²SCAN's elastic constants, Slack's was typically off by a factor of 2.6, either way. The ground state's own program gives the stresses. Our own scripts fit the elastic constants to them, and apply the published formulas."}, "structure": {"origin_choice": 2, "cell": {"a": 4.946, "b": 8.568, "c": 22.36}, "sites": [["Rb", "8a", 0.125, 0.125, 0.125], ["C", "32h", 0.125, 0.2916, 0], ["C", "32h", 0.1249, 0.2917, 0.5013]], "relaxed_in": "r²SCAN+rVV10", "starting_structure": "a calculated one from the Alexandria database"}, "values": {"longitudinal_sound_speed_of_a_polycrystal_in_km/s": 9.05, "shear_sound_speed_of_a_polycrystal_in_km/s": 5.44, "Debye_mean_of_the_sound_speeds_in_km/s": 2.93, "highest_sound_speed_in_any_direction_in_km/s": 15.81, "lowest_sound_speed_in_any_direction_in_km/s": 1.34, "acoustic_impedance_of_a_polycrystal_in_MRayl": 23.0, "Debye_temperature_from_the_elastic_constants_in_K": 370, "least_lattice_thermal_conductivity_at_300_K_by_Cahill's_model_in_W/(m_K)": 1.43, "lattice_thermal_conductivity_at_300_K_by_Slack's_formula_in_W/(m_K)": null}, "notes_on_the_results": {"notes": ["Sound, from the elastic constants by the DFT code's r²SCAN+rVV10: in a polycrystal 9.05 km/s lengthwise and 5.44 in shear, from a bulk modulus of 108 GPa, a shear modulus of 75.2 GPa and a density of 2.55 g/cm³. Its acoustic impedance is 23.0 MRayl.", "The three waves' speeds in km/s are 15.81, 10.38 and 1.34 along a; 15.81, 10.38 and 1.48 along b; 4.60, 1.48 and 1.34 along c. Over all directions they range from 1.34 to 15.81.", "Debye temperature: 370 K, from a mean speed of 2.93 km/s, which is over the single crystal's directions and weights the slowest waves most.", "Cahill's model gives 1.43 W/(m K) at 300 K for the conductivity that its lattice would have as a glass, which is roughly the least that it could have.", "In r²SCAN+rVV10 it is a metal, whose electrons carry and scatter heat, so Slack's estimate is left out."]}, "run_times": {"this_calculation": ["r²SCAN+rVV10 relaxation in a fixed cell for the elastic constants, 6 runs (18 atoms, 14×14×14 k-mesh): from 2.7 min to 6.3 min (both of those: 5 steps) on 16 vCPUs, summing to 28 min."]}}